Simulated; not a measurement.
{"formula": "CaB6O10", "space_group": "P2_1/c", "property": "dielectric response", "method": {"name": "r²SCAN perturbation theory, at 0 K", "program": "dft", "known_error": "In our tests against measurements, in r²SCAN, electronic permittivities of main-group and closed-shell compounds were typically 4% too high (65 crystals), and static ones under 20 were 4% off (85, mostly measured at room temperature)."}, "notes": ["The indices and the reflectance, at normal incidence, hold well below the gap and above the vibrations, and the polarisability is by Clausius and Mossotti's relation. A single permittivity is a mean over directions, and the single index and the reflectance follow from the mean electronic permittivity. The principal indices are listed lowest first, and the birefringence is their spread.", "Tensors have x along a and y in the plane of a and b, and a Born tensor is that of the atom at its site's listed position, with a row for each direction of the field. An element's sites are numbered in the structure's order.", "The listed frequencies are harmonic, at Γ and transverse, with each degenerate set given once. Stability away from Γ wasn't calculated.", "The remaining notes are on the crystal's structure and ground state.", "The gap in r²SCAN is typically 20 to 30% too narrow, by our tests."], "values": {"static_permittivity": 5.51, "electronic_permittivity": 2.56, "ionic_permittivity": 2.95, "refractive_index": 1.6, "principal_refractive_indices": [1.579, 1.593, 1.625], "birefringence": 0.046, "reflectance_below_the_gap": 0.053, "electronic_polarisability_Å3_per_formula_unit": 14.2, "static_permittivity_tensor": [[5.14, 0, -0.38], [0, 6.06, 0], [-0.38, 0, 5.34]], "electronic_permittivity_tensor": [[2.5, 0, 0.04], [0, 2.54, 0], [0.04, 0, 2.63]], "born_charges_e": [{"site": "Ca", "mean": 2.46, "tensor": [[2.46, 0.24, 0.23], [0.26, 2.39, -0.07], [0.22, -0.02, 2.52]]}, {"site": "B1", "mean": 2.55, "tensor": [[2.73, 0, 0.11], [-0.3, 2.39, -0.36], [0.07, -0.15, 2.52]]}, {"site": "B2", "mean": 2.18, "tensor": [[0.99, -0.47, 0.33], [-0.34, 3.09, -0.24], [0.2, -0.15, 2.46]]}, {"site": "B3", "mean": 2.14, "tensor": [[1.16, -0.44, 0.5], [-0.36, 2.44, -0.2], [0.46, -0.23, 2.83]]}, {"site": "B4", "mean": 2.04, "tensor": [[2.51, 0.58, -0.1], [0.41, 1.61, 0.67], [-0.25, 0.56, 1.99]]}, {"site": "B5", "mean": 2.65, "tensor": [[2.74, 0.09, -0.21], [0.01, 2.32, 0.22], [-0.13, 0.39, 2.88]]}, {"site": "B6", "mean": 2.16, "tensor": [[2.22, -0.45, -0.33], [-0.54, 1.76, -0.85], [-0.04, -0.9, 2.49]]}, {"site": "O1", "mean": -1.64, "tensor": [[-1.16, 0.35, -0.3], [0.19, -2.13, -0.41], [-0.26, -0.37, -1.63]]}, {"site": "O2", "mean": -1.71, "tensor": [[-1.21, -0.48, -0.48], [-0.36, -2.55, -0.58], [-0.35, -0.44, -1.37]]}, {"site": "O3", "mean": -1.57, "tensor": [[-0.94, -0.04, -0.13], [0.01, -1.53, 0.22], [-0.14, 0.18, -2.24]]}, {"site": "O4", "mean": -1.49, "tensor": [[-0.8, 0.44, -0.32], [0.37, -1.96, 0.56], [-0.3, 0.55, -1.72]]}, {"site": "O5", "mean": -1.67, "tensor": [[-2.49, 0.43, 0.15], [0.44, -1.21, 0.33], [0.23, 0.25, -1.3]]}, {"site": "O6", "mean": -1.67, "tensor": [[-1.38, -0.49, -0.45], [-0.43, -1.44, -0.56], [-0.38, -0.61, -2.21]]}, {"site": "O7", "mean": -1.45, "tensor": [[-1.48, -0.55, -0.16], [-0.53, -1.32, -0.7], [-0.22, -0.7, -1.55]]}, {"site": "O8", "mean": -1.61, "tensor": [[-2.29, -0.39, 0.17], [-0.36, -1.12, -0.3], [0.1, -0.23, -1.4]]}, {"site": "O9", "mean": -1.61, "tensor": [[-1.67, 0, 0.5], [-0.02, -1.35, 0.54], [0.45, 0.49, -1.81]]}, {"site": "O10", "mean": -1.74, "tensor": [[-1.39, 0.1, 0.49], [0, -1.4, -0.88], [0.34, -0.96, -2.44]]}], "infrared_active_frequencies_cm-1": [84, 96, 97, 108, 108, 127, 145, 152, 161, 170, 171, 194, 203, 212, 224, 227, 241, 254, 254, 259, 260, 293, 294, 308, 323, 324, 326, 352, 353, 380, 387, 407, 429, 445, 461, 477, 479, 489, 508, 509, 539, 563, 571, 572, 598, 607, 639, 647, 654, 655, 660, 671, 677, 680, 691, 701, 712, 714, 728, 771, 780, 791, 802, 822, 827, 867, 869, 890, 911, 941, 943, 953, 980, 981, 1000, 1001, 1027, 1063, 1077, 1098, 1099, 1142, 1174, 1270, 1297, 1313, 1328, 1331, 1334, 1344, 1357, 1373, 1389, 1411, 1414, 1434, 1457, 1468, 1508], "permittivity_that_each_adds": [0.0, 0.04, 0.26, 0.01, 0.28, 0.07, 0.11, 0.16, 0.01, 0.01, 0.06, 0.01, 0.0, 0.04, 0.0, 0.15, 0.0, 0.02, 0.06, 0.0, 0.02, 0.01, 0.18, 0.02, 0.0, 0.02, 0.0, 0.01, 0.02, 0.0, 0.0, 0.0, 0.0, 0.0, 0.01, 0.02, 0.0, 0.01, 0.02, 0.01, 0.01, 0.0, 0.0, 0.02, 0.0, 0.01, 0.0, 0.0, 0.0, 0.0, 0.01, 0.02, 0.02, 0.0, 0.0, 0.04, 0.0, 0.01, 0.02, 0.0, 0.01, 0.01, 0.0, 0.02, 0.01, 0.12, 0.01, 0.02, 0.06, 0.09, 0.0, 0.1, 0.1, 0.02, 0.07, 0.01, 0.02, 0.02, 0.0, 0.05, 0.03, 0.01, 0.0, 0.01, 0.0, 0.0, 0.03, 0.07, 0.04, 0.03, 0.1, 0.01, 0.01, 0.01, 0.0, 0.0, 0.01, 0.01, 0.0], "other_optical_frequencies_cm-1": [68, 82, 88, 93, 108, 114, 118, 128, 134, 145, 151, 152, 167, 187, 191, 200, 203, 206, 212, 225, 229, 251, 260, 281, 283, 289, 302, 313, 316, 326, 355, 363, 382, 403, 419, 421, 444, 455, 474, 478, 488, 515, 538, 543, 555, 565, 585, 585, 612, 634, 637, 643, 650, 661, 667, 672, 698, 700, 702, 707, 721, 758, 772, 783, 797, 797, 819, 833, 852, 866, 878, 894, 922, 945, 974, 979, 990, 995, 1001, 1050, 1061, 1073, 1092, 1106, 1135, 1171, 1267, 1276, 1311, 1322, 1327, 1329, 1339, 1345, 1354, 1390, 1403, 1447, 1448, 1481, 1484, 1513], "highest_polar_longitudinal_frequency_cm-1": 1520}, "structure": {"cell": {"a": 9.81, "b": 8.715, "c": 9.094, "beta": 116.8}, "sites": [["Ca", "4e", 0.2208, 0.1155, 0.4611], ["B", "4e", 0.0824, 0.0254, 0.7641], ["B", "4e", 0.0815, 0.735, 0.3776], ["B", "4e", 0.2167, 0.53, 0.5624], ["B", "4e", 0.3251, 0.5542, 0.2532], ["B", "4e", 0.4433, 0.1199, 0.2808], ["B", "4e", 0.4981, 0.2277, 0.0596], ["O", "4e", 0.0237, 0.6331, 0.2495], ["O", "4e", 0.0509, 0.6124, 0.8504], ["O", "4e", 0.1547, 0.0768, 0.9362], ["O", "4e", 0.169, 0.6822, 0.5344], ["O", "4e", 0.1961, 0.033, 0.6982], ["O", "4e", 0.3189, 0.0064, 0.219], ["O", "4e", 0.3741, 0.6382, 0.3966], ["O", "4e", 0.4048, 0.549, 0.1632], ["O", "4e", 0.4216, 0.2308, 0.1531], ["O", "4e", 0.4302, 0.1902, 0.4192]], "relaxed_in": "r²SCAN", "starting_structure": "a calculated one from the Materials Project"}, "ground_state": {"method": "r²SCAN", "program": "dft", "energy_above_hull_meV_per_atom": 0, "magnetic_order": "none"}, "notes_on_the_results": {"notes": ["Of the 2.95 that the ions add to the mean permittivity, 0.28 comes from the vibration at 108 cm⁻¹ (kinetic energy 54% Ca and 39% O) and 0.26 from that at 97 cm⁻¹ (59% Ca and 34% O). The polar vibrations' mean frequency, weighted by what each adds and taken over inverse squares, is 188 cm⁻¹.", "The lowest optical vibration's kinetic energy is 48% O, 36% Ca and 15% B, and the highest one's 66% B and 34% O.", "The structure's symmetry forbids piezoelectricity."]}, "run_times": {"this_property": ["r²SCAN DFPT Γ-point phonons, permittivity and Born charges with their ground state (68 atoms, 16 k-points, further k-points of its own for the field's response): 4.7 min on 16 vCPUs (AMD EPYC)."]}}